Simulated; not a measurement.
{"formula": "Sc5IrAu2", "space_group": "Pbam", "property": "plasma frequency and Fermi velocity", "method": {"name": "r²SCAN", "program": "The DFT code and BoltzTraP2 26.3.1", "known_error": "In our tests on 28 metals, its plasma frequencies missed the measured ones by 13% in the median and were mostly too high, most of all in the magnets Fe and FeSn, at 1.7 and 2.6 times the measured."}, "notes": ["BoltzTraP2 interpolated the bands from 1980 irreducible k-points. The sums over the Fermi surface are at 300 K, without spin–orbit coupling. The plasma frequency is Drude's, unscreened. All electrons are taken to have one mean free path λ, which isn't calculated. Correlations that make electrons heavier are left out."], "values": {"plasma_frequency_eV": 2.25, "rms_fermi_velocity_1e5_m_per_s": 2.23, "resistivity_times_mean_free_path_1e-16_ohm_m2": 24.1, "lowest_plasma_frequency_eV": 1.49, "highest_plasma_frequency_eV": 2.74, "resistivity_times_mean_free_path_along_best_axis_1e-16_ohm_m2": 18.3, "resistivity_times_mean_free_path_along_worst_axis_1e-16_ohm_m2": 48.0}, "structure": {"cell": {"a": 6.357, "b": 11.039, "c": 4.611}, "sites": [["Sc", "2a", 0, 0, 0], ["Sc", "4g", 0.147, 0.2858, 0], ["Sc", "4h", 0.1724, 0.5953, 0.5], ["Ir", "2c", 0, 0.5, 0], ["Au", "4h", 0.0878, 0.8479, 0.5]], "relaxed_in": "r²SCAN", "starting_structure": "a calculated one from the Alexandria database"}, "ground_state": {"method": "r²SCAN", "program": "dft", "energy_above_hull_meV_per_atom": 19, "magnetic_order": "none"}, "notes_on_the_results": {"notes": ["The plasma frequency is 2.74 eV along c, 2.33 along b and 1.49 along a, with a root mean square of 2.25. On their own k-mesh, these sums have 0.79 states per eV and atom at the Fermi level.", "The resistivity times λ is 18.3 × 10⁻¹⁶ Ω m² along c, 20.3 along b and 48.0 along a, with a harmonic mean of 24.1."]}, "run_times": {"this_property": ["r²SCAN single point with band energies, 11 runs (16 atoms, 140 k-points): from 27 s (bands at 48 k-points) to 80 s (bands at 660 k-points) on 16 vCPUs, summing to 8.7 min.", "BoltzTraP2, band interpolation and Boltzmann transport, 5 runs (16 atoms, 10 bands): from 3 s (48 irreducible k-points) to 21 s (1,980 irreducible k-points) on 4 vCPUs (Intel Xeon), summing to 36 s.", "Together these used 2.4 vCPU-hours."]}}